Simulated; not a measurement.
{"formula": "CaSc2O4", "space_group": "Fd-3m", "property": "point defect", "of": {"defect": "interstitial Sc"}, "method": {"name": "DD-RSH-CAM supercell at one k-point, with the atoms held where r²SCAN left them after a search in PBEsol, and corrected for its size", "program": "VASP 6.6.1, with our DFT code for the band gap and the permittivities, and pydefect 0.10.1 for the correction"}, "notes": ["Charges from +3 to +1 were calculated, in a supercell of 84 atoms whose images lie 11.1 Å apart. There, at one mean-value k-point, away from Γ, VASP relaxed ten defect structures with PBEsol, and then, with r²SCAN, the best at each charge that the defect held. A relaxation stops, often at its first step in the second functional, once it is predicted to gain under 4 meV more in the first or 8 meV in the second, and that gain is counted. One that runs out of steps may have up to 50 meV left. The size correction (after Kumagai and Oba) uses a static permittivity of 16.3.", "VASP then ran DD-RSH-CAM on four of the defect's structures and on the perfect cell, with the atoms held. Those are the states that were stable in r²SCAN or might become so, with any other spin that lay lowest in PBEsol but that neither of the two could hold, and the hybrid hasn't tested any other charge. The valence-band top is the perfect cell's highest level, moved by r²SCAN's step from its k-point to the true top, and the gap of 7.4 eV is DD-RSH-CAM's by our DFT code. DD-RSH-CAM's share of exact exchange falls from 100% at short range to 26% at long range, which is the inverse of the crystal's electronic permittivity, and is half way between at 0.3 Å.", "Where Sc has a partly filled d or f shell, its levels are less sure, since its structures and spins come from semilocal functionals, and a hybrid too can misplace such a shell.", "Each charge's spin was chosen at a k-point that splits degenerate levels, and in PBEsol unless another came close there, so a higher one may be the true one. Only its likeliest places were calculated, so a lower one may have been missed. Only the nearest neighbours are listed, so longer bonds may be left out.", "In our tests on nine oxides of Zn, Cd or main-group metals, DD-RSH-CAM's gap was always wider than the measured one, by 0.7 eV on average. So this gap may be too wide, and levels may lie nearer one edge or both than is given.", "The remaining notes are on the crystal's structure and ground state.", "The gap in r²SCAN is typically 20 to 30% too narrow, by our tests."], "caution": "Some of these results are doubtful; see the notes after them.", "values": {"host_band_gap_eV": 7.39, "stable_charges": null, "transition_levels": [{"charges": "+3/+2", "above_valence_band_eV": 5.81, "below_conduction_band_eV": 1.57}, {"charges": "+2/+1", "above_valence_band_eV": null, "below_conduction_band_eV": null}, {"charges": "+1/0", "above_valence_band_eV": null, "below_conduction_band_eV": null}]}, "structure": {"origin_choice": 2, "cell": {"a": 9.068}, "sites": [["Ca", "8a", 0.125, 0.125, 0.125], ["Sc", "16d", 0.5, 0.5, 0.5], ["O", "32e", 0.2662, 0.2662, 0.2662]], "relaxed_in": "r²SCAN", "starting_structure": "a calculated one from the Open Quantum Materials Database"}, "ground_state": {"method": "r²SCAN", "program": "our DFT code", "energy_above_hull_meV_per_atom": 25, "magnetic_order": "none"}, "notes_on_the_results": {"notes": ["As the Fermi level rises through the gap, the defect's charge seems to go from +3 to +2, then +1, then 0. (+3/+2) lies 5.81 eV above the valence-band top and 1.57 eV below the conduction-band bottom. (+2/+1) isn't settled: at a charge of +1, a further electron may well be held like the one before it, but this method can't show by how much. (+1/0) isn't settled: at a charge of +1, a further electron may well be held like the one before it, but this method can't show by how much. It isn't known whether the defect can turn negative.", "Counting from the valence-band top, the study from r²SCAN's energies, in HSE06's gap of 5.6 eV, has (+3/+2) at 4.57 eV; (+2/+1) not settled; (+1/0) not settled. That puts (+3/+2) 1.00 eV below HSE06's conduction-band bottom. Not all of that study's levels are settled.", "At a charge of +3, it has 5 O at 1.96 to 2.20 Å, and one Ca atom has moved 1.6 Å away from it. At a charge of +2, with one unpaired electron and 80% of the atoms' spin on one Sc, it has 5 O at 2.01 to 2.35 Å, and one Ca atom has moved 1.6 Å away from it.", "These further numbers aren't settled. Another state at a charge of +1 isn't counted, since some of the charge is in a band. If it is counted, then by DD-RSH-CAM's own states, at +3, +2 and +1, (+2/+1) lies 0.29 eV inside the conduction band. The energy of so spread an electron depends on the cell. At its one k-point, the perfect crystal's lowest empty level lies 0.31 eV above the conduction-band bottom, and the electron gains up to 0.45 eV by exchange with itself.", "The remaining notes are on the crystal's structure and ground state.", "The crystal lies 25 meV per atom above another structure of this formula, a measured one (COD 1528585) in space group Pnma."], "on_the_method": {"known_error": "This sort of defect wasn't checked systematically, but donors' levels deeper than 0.1 eV were 0.4 eV from measured ones on average, and anion vacancies' 0.2 eV."}}, "run_times": {"this_property": ["Our DFT code, r²SCAN DFPT permittivity and Born charges with their ground state (14 atoms, 4×4×4 k-mesh, further k-points of its own for the field's response): 19 s on 4 vCPUs (AMD EPYC).", "Our DFT code, RPA@r²SCAN dielectric matrix at one q-point with its ground state (14 atoms, 4 k-points, 778 empty bands, 150 eV screening cutoff): 15 s on 16 vCPUs (Intel Xeon).", "Our DFT code, DD-RSH-CAM single point (14 atoms, 3×3×3 k-mesh): 20 s on 16 vCPUs (Intel Xeon).", "Our DFT code, DD-RSH-CAM's screened stand-in single point with band energies (14 atoms, 3×3×3 k-mesh, bands at 1 k-point): 22 s on 16 vCPUs (Intel Xeon).", "Our DFT code, r²SCAN single point (14 atoms, 4×4×4 k-mesh): 6 s on 4 vCPUs (Intel Xeon).", "Our DFT code, HSE06 single point with band energies (14 atoms, 3×3×3 k-mesh, bands at 1 k-point): 11 s on 16 vCPUs (Intel Xeon).", "Our DFT code, r²SCAN single point with band energies (14 atoms, 5×5×5 k-mesh, bands at 4 k-points): 6 s on 4 vCPUs (Intel Xeon).", "Our DFT code, r²SCAN DFPT Γ-point phonons, permittivity and Born charges with their ground state (14 atoms, 4×4×4 k-mesh, further k-points of its own for the field's response): 21 s on 16 vCPUs (AMD EPYC).", "pydefect, finite-size charge corrections, 18 runs: 1 to 3 s each on 4 vCPUs, summing to 36 s.", "Its runs, timed or not, include those on the perfect crystal, and the semilocal search for the defect's structures."]}}